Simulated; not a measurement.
{"formula": "Ba3SrS4", "space_group": "P4/mmm", "property": "surface energy and band edges", "of": {"face": "(1 1 1)", "terminations": ["BaS, with SrS at 0.75 Å beneath it as cut", "BaS, with BaS at 0.78 Å and SrS at 1.53 Å beneath it as cut"]}, "method": {"name": "r²SCAN+rVV10 on a slab, with HSE06 for the band edges that are marked so", "program": "dft", "known_error": "In our tests on ten faces, ionisation energies were on average 0.4 eV off in HSE06 and 0.8 in r²SCAN, and up to 1.1 and 1.7 too low (MgO), and seven faces' affinities 0.3 and 0.4 eV off on average, and up to 0.9 and 1.2; the surface energy is untested."}, "notes": ["The band edges are the crystal's own, and leave out the face's states in the gap, which either side may hold.", "The cut breaks 9.8 Ba–S (3.16 to 3.24 Å) and 2.4 Sr–S (3.16 Å) bonds per nm², for the two new faces together.", "The slab's two sides differ, so its energy and stress are their means, and any pair of numbers is in the order of the terminations.", "The slab is bare and stoichiometric. A learned potential (PET-OMat) chose its cut and starting positions, from which r²SCAN+rVV10 relaxed it, with its middle held. A reconstruction may have been missed.", "The remaining notes are on the crystal's structure and ground state.", "The gap in r²SCAN+rVV10 is typically 20 to 30% too narrow, by our tests."], "values": {"mean_surface_energy_J_per_m2": 0.58, "ionisation_energy_eV": [4.64, 4.63], "electron_affinity_eV": [2.13, 2.12], "ionisation_energy_hse06_eV": [4.98, 4.97], "electron_affinity_hse06_eV": [1.86, 1.85], "filled_surface_states_above_valence_top_eV": 0.35, "mean_tensile_surface_stress_averaged_over_directions_N_per_m": 0.4, "outer_atoms_move_out_from_slab_middle_A": [{"Ba": -0.03, "S": -0.03}, {"Ba": 0.01, "S": 0.01}]}, "structure": {"cell": {"a": 4.464, "c": 12.599}, "sites": [["Ba", "1a", 0, 0, 0], ["Ba", "2h", 0.5, 0.5, 0.254], ["Sr", "1b", 0, 0, 0.5], ["S", "1c", 0.5, 0.5, 0], ["S", "1d", 0.5, 0.5, 0.5], ["S", "2g", 0, 0, 0.2575]], "relaxed_in": "r²SCAN+rVV10", "starting_structure": "a calculated one from the Open Quantum Materials Database", "slab": {"atoms": 48, "thickness_A": 18.4, "surface_cell": {"a": 6.31, "b": 13.37, "gamma": 76.3}}}, "ground_state": {"method": "r²SCAN+rVV10", "program": "dft", "energy_above_hull_meV_per_atom": 20, "magnetic_order": "none"}, "notes_on_the_results": {"notes": ["Another cut of this face gives 0.58 J/m²."]}, "run_times": {"this_property": ["The learned potential PET-OMat, first guess at the structure, which DFT may not use (8 atoms): 10 s on 4 vCPUs (AMD EPYC).", "The learned potential PET-OMat, screening and relaxations of candidate slabs, 3 runs (at most 128 atoms): from 23 s (1 face) to 1.9 min (14 faces) on 16 vCPUs, summing to 3.0 min.", "r²SCAN+rVV10 single point, 14 runs: from 5 s (8 atoms, 9 k-points, cell with vacuum) to 60 s (32 atoms, 2 k-points, cell with vacuum) on 4 vCPUs, summing to 4.5 min.", "r²SCAN+rVV10 single point, 8 runs (cell with vacuum): from 19 s (32 atoms, 8 k-points) to 89 s (96 atoms, 4 k-points) on 16 vCPUs, summing to 6.3 min.", "r²SCAN+rVV10 relaxation in a fixed cell, 2 runs (8 atoms, 16 k-points, cell with vacuum): 23 s (4 steps) and 25 s (5 steps) on 4 vCPUs (Intel Xeon).", "r²SCAN+rVV10 relaxation in a fixed cell, 8 runs (cell with vacuum): from 10 s (16 atoms, 16 k-points, 4 steps) to 1.8 min (96 atoms, 3 k-points, 5 steps) on 16 vCPUs, summing to 5.3 min.", "r²SCAN+rVV10 single point with band energies, 5 runs (cell with vacuum): from 14 s (16 atoms, 25 k-points, bands at 23 k-points) to 4.8 min (96 atoms, 4 k-points, bands at 10 k-points) on 16 vCPUs (Intel Xeon), summing to 9.0 min.", "r²SCAN+rVV10 single point with band energies (8 atoms, 36 k-points, bands at 1 k-point): 9 s on 4 vCPUs (Intel Xeon).", "HSE06 single point with band energies (8 atoms, 36 k-points, bands at 1 k-point): 10 s on 16 vCPUs (Intel Xeon).", "HSE06 single point, 5 runs (cell with vacuum): from 7 s (8 atoms, 9 k-points) to 3.7 min (64 atoms, 2 k-points) on 16 vCPUs, summing to 5.8 min.", "Together these used 8.3 vCPU-hours.", "These runs were for 5 cuts of its faces together."]}}